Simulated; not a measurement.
{"formula": "C9H8Cl2O", "space_group": "P2_1/c", "property": "effective masses", "method": {"name": "r²SCAN+rVV10 without spin–orbit coupling or phonons, as the bare bands' conductivity masses, averaged over each edge's carriers at 300 K", "program": "The DFT code and BoltzTraP2 26.3.1"}, "notes": ["A carrier's mass is the harmonic mean over directions.", "The distance to the next band is the least at one k-point, among the states within 0.1 eV of the edge.", "A density-of-states mass gives the effective density of states at 300 K, and can lie under the conductivity mass where a band isn't parabolic.", "Coordinates of k are in the reciprocal axes of the conventional cell.", "The remaining notes are on the crystal's structure and ground state.", "In a crystal of molecules, the gap in r²SCAN+rVV10 was typically 35 to 45% narrower than by G₀W₀ in our tests."], "caution": "Some of these results are doubtful; see the notes after them.", "structure": {"cell": {"a": 6.436, "b": 9.8, "c": 13.99, "beta": 94.14}, "sites": [["C", "4e", 0.0233, -0.0122, 0.1545], ["C", "4e", 0.0748, 0.7474, 0.6136], ["C", "4e", 0.0998, 0.217, 0.34], ["C", "4e", 0.1398, 0.6113, 0.6105], ["C", "4e", 0.148, 0.0469, 0.7964], ["C", "4e", 0.2113, 0.1835, 0.7929], ["C", "4e", 0.3288, 0.5709, 0.5615], ["C", "4e", 0.3905, 0.2289, 0.7417], ["C", "4e", 0.4685, 0.1334, 0.6648], ["H", "4e", 0.0696, 0.094, 0.1507], ["H", "4e", 0.1637, 0.6743, 0.0798], ["H", "4e", 0.1498, 0.1116, 0.3376], ["H", "4e", 0.2335, 0.5334, 0.2634], ["H", "4e", 0.2834, -0.0254, -0.0083], ["H", "4e", 0.4288, 0.6581, 0.5492], ["H", "4e", 0.4183, 0.4938, 0.6031], ["H", "4e", 0.4729, 0.0265, 0.685], ["O", "4e", 0.471, 0.1596, 0.2545], ["Cl", "4e", 0.2786, 0.6772, 0.8657], ["Cl", "4e", 0.2829, 0.1494, 0.5628]], "relaxed_in": "r²SCAN+rVV10", "starting_structure": "a measured one from the Crystallography Open Database"}, "values": {"electron_mass_mₑ": 2.5, "electron_masses_by_direction_mₑ": {"normal to the ab plane": 1.5, "along a": 3.6, "along b": 3.9}, "electron_density_of_states_mass_mₑ": 2.5, "effective_density_of_conduction_states_at_300_K_per_cm3": 1e+20, "conduction_bottom_at": "zone-boundary point k = (0.5, 0, 0)", "distance_to_the_next_conduction_band_eV": 0.0, "hole_mass_mₑ": 3.5, "hole_masses_by_direction_mₑ": {"at 10° from a": 2.6, "at 10° from the normal to the ab plane": 4.0, "along b": 4.6}, "hole_density_of_states_mass_mₑ": 3.1, "effective_density_of_valence_states_at_300_K_per_cm3": 1.4e+20, "valence_top_at": "Γ", "distance_to_the_next_valence_band_eV": 0.0}, "ground_state": {"method": "r²SCAN+rVV10", "program": "dft", "energy_above_hull_meV_per_atom": 204, "magnetic_order": "none"}, "notes_on_the_results": {"notes": ["The remaining notes are on the crystal's structure and ground state.", "Its volume ends 8% smaller than in the measured structure from which it began. The calculation leaves out thermal and zero-point expansion."], "on_the_method": {"known_error": "We have no test on crystals of molecules or on bands as narrow as its holes', whose masses depend strongly on the functional, and whose real carriers often hop as small polarons."}}, "run_times": {"this_property": ["r²SCAN+rVV10 single point with band energies, 6 runs (80 atoms, 12 k-points): from 9 s (bands at 12 k-points) to 2.0 min (bands at 320 k-points) on 16 vCPUs, summing to 5.3 min.", "BoltzTraP2, band interpolation and Boltzmann transport (80 atoms, 12 bands, 415 irreducible k-points): 8 s on 4 vCPUs (Intel Xeon).", "Together these used 85 vCPU-minutes."]}}